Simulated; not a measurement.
{"formula": "Ca2Zn3Ga4Al", "space_group": "P-4m2", "property": "orbital make-up of the electronic states", "method": {"name": "r²SCAN, with Löwdin's projections of the states", "program": "our DFT code", "known_error": "In our tests on 61 crystals, our DFT code and VASP agreed within 0.05 eV on a centre and 1 point on a share nine times in ten, but another choice of orbitals often changes a share by 10 to 60% of itself, and typically moves a centre by 0.1 eV, or by 0.3 for an early metal's d and 0.7 for a metal's p."}, "notes": ["Our DFT code projects the states on free atoms' orbitals, made orthogonal by Löwdin's method, and our own script averages over energy, so counts and shares are approximate.", "A shell's centre is the mean energy of the middle 80% of its filled states, over all its element's atoms, and its marks are the means around their 10% and 90% points. Its count includes its share of the bonds, so a formally empty shell has one too.", "In our tests against measurement (in arXiv:1505.05245 and arXiv:2007.11150), r²SCAN put the d states of Zn and Cd 1.6 to 3.2 eV too high.", "Energies are from the Fermi level, and states are counted down to −17 eV. A shell may have gaps between its marks, so its centre is a mean and needn't be a level. Weight in a distant band can pull a mark far out, and the centre too.", "Densities of states are of both spins, and are converged to about 5%, except beside narrow peaks and in dips. Those at the Fermi level are averaged over about 0.1 eV, so beside a steep edge they take in its tail.", "The rest of the states lies in shells that aren't named, such as most elements' outer s, or in no orbital, as between the atoms. Most metals' empty p shells aren't projected on, so their neighbours' counts and shares take in part of that weight.", "The empty d shell of Ca is projected on for the shares, and not for the counts.", "The d shell of Ca is wide enough to take in part of the neighbours' states, so its weight at the Fermi level can be too high."], "structure": {"cell": {"a": 4.114, "c": 11.142}, "sites": [["Ca", "2g", 0, 0.5, 0.2524], ["Zn", "1a", 0, 0, 0], ["Zn", "2g", 0, 0.5, 0.639], ["Ga", "1c", 0.5, 0.5, 0.5], ["Ga", "1d", 0, 0, 0.5], ["Ga", "2g", 0, 0.5, 0.8592], ["Al", "1b", 0.5, 0.5, 0]], "relaxed_in": "r²SCAN", "starting_structure": "a calculated one from the Alexandria database"}, "values": {"filled_shells": {"Zn 3d": {"electrons_per_atom": 9.9, "centre_eV": -7.6, "lower_mark_eV": -7.9, "upper_mark_eV": -7.3}, "Ga 4s": {"electrons_per_atom": 1.3, "centre_eV": -6.43, "lower_mark_eV": -9.5, "upper_mark_eV": -2.2}, "Ga 4p": {"electrons_per_atom": 3.0, "centre_eV": -2.78, "lower_mark_eV": -7.2, "upper_mark_eV": -0.5}, "Al 3p": {"electrons_per_atom": 2.4, "centre_eV": -3.81, "lower_mark_eV": -8.3, "upper_mark_eV": -0.9}}, "states_at_the_fermi_level_per_eV_per_atom": 0.29, "mean_states_per_eV_per_atom_in_ranges_from_the_fermi_level": {"−1.5 to 0 eV": 0.4, "−0.3 to 0 eV": 0.32, "0 to 0.3 eV": 0.22, "0 to 1.5 eV": 0.21}, "shares_at_the_fermi_level_percent": {"Ga 4p": 57, "Ca 3d": 20, "Ga 4s": 5, "Al 3p": 5, "Zn 3d": 1, "the rest": 13}, "states_at_the_fermi_level_per_eV_per_atom_of_its_element": {"Ca 3d": 0.28, "Zn 3d": 0.013, "Ga 4s": 0.038, "Ga 4p": 0.41, "Al 3p": 0.13}}, "ground_state": {"method": "r²SCAN", "program": "our DFT code", "energy_above_hull_meV_per_atom": 8, "magnetic_order": "none"}, "notes_on_the_results": {"notes": ["Within 1.5 eV of the Fermi level the density of states, per eV and atom and averaged over about 0.1 eV, is highest (0.52) at −1.30 eV. Within 1.5 eV of the Fermi level it is lowest (0.17) at +0.30 eV."]}, "run_times": {"this_property": ["Our DFT code, r²SCAN single point with density of states, 2 runs (10 atoms, 324 k-points, 1,536-point k-mesh for the density of states): 29 to 33 s each on 16 vCPUs (AMD EPYC).", "Of these, the runs added for the analysis of the shells (methods run: r²SCAN) used 8.8 vCPU-minutes.", "Of these, the runs added for the analysis of the Fermi level (methods run: r²SCAN) used 7.7 vCPU-minutes.", "A calculation may also rest on runs that weren't added for it."]}}